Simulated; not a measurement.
{"material": "amorphous Sb₃₅Se₆₅", "nominal_atomic_percent": {"Sb": 35.0, "Se": 65.0}, "how_its_cells_were_made": "A learned potential (a NEP) made 4 melts of about 100 atoms. Molecular dynamics on the forces of r²SCAN+rVV10, by our DFT code at Γ and a low cutoff, cooled them from 1200 to 300 K at 14 K/ps, under 0.3 GPa. The same functional and build, without spin, then relaxed each glass's atoms and volume at 0 K. The load was chosen to bring six trial glasses near their measured densities when a learned potential cooled them. So fast a quench leaves more disorder than a real glass has, and keeps some of its melt's bonds. The composition may really crystallise or unmix.", "cell": "Number 4 of 4. One cell's values scatter about the glass's.", "atoms_in_the_cell": {"Sb": 34, "Se": 64}, "structure": {"method": "A quench on DFT's forces, last relaxed in r²SCAN+rVV10 by our DFT code.", "cubic_cell_side_angstrom": 14.581, "positions_angstrom": {"Sb": [[13.11, 13.12, 7.89], [11.82, 13.51, 4.14], [0.92, 2.83, 6.73], [8.75, 9.88, 9.59], [13.22, 5.61, 9.33], [8.71, 1.03, 5.0], [4.91, 13.48, 11.45], [10.49, 9.72, 2.87], [10.31, 6.37, 11.9], [2.4, 5.7, 9.03], [8.09, 13.87, 8.83], [12.05, 4.17, 3.29], [14.42, 9.86, 9.96], [13.05, 0.02, 0.08], [7.6, 11.07, 5.9], [0.45, 1.66, 2.79], [3.39, 4.63, 14.24], [2.38, 12.82, 8.26], [5.07, 13.83, 4.86], [12.17, 7.93, 5.83], [0.73, 2.32, 10.58], [5.1, 8.23, 10.39], [12.96, 10.45, 0.37], [9.66, 2.16, 12.71], [8.66, 5.02, 0.93], [11.31, 13.53, 11.52], [8.89, 6.38, 6.58], [2.89, 13.36, 0.24], [5.66, 4.36, 9.58], [0.48, 6.83, 0.13], [9.03, 3.3, 8.7], [6.22, 4.08, 5.5], [3.13, 5.44, 3.81], [6.46, 14.56, 0.45]], "Se": [[11.1, 9.56, 13.25], [3.88, 3.14, 4.76], [5.44, 12.34, 14.11], [4.16, 0.79, 1.39], [4.04, 11.22, 10.36], [13.65, 2.49, 8.57], [0.41, 9.29, 13.86], [9.07, 10.49, 14.04], [7.85, 12.1, 10.68], [6.65, 2.36, 7.39], [4.73, 5.91, 7.71], [1.86, 4.36, 1.8], [3.61, 9.59, 12.05], [13.26, 2.93, 1.35], [9.63, 14.21, 13.4], [10.16, 4.05, 6.52], [8.03, 5.63, 9.37], [2.93, 9.31, 7.37], [11.3, 10.33, 5.26], [14.02, 13.74, 2.76], [10.35, 6.89, 4.32], [7.87, 9.69, 2.87], [9.46, 12.34, 7.19], [5.56, 4.27, 1.06], [1.51, 13.98, 6.0], [3.99, 0.05, 9.08], [13.72, 12.38, 13.41], [0.28, 4.82, 11.25], [12.75, 1.05, 12.13], [5.38, 6.04, 2.6], [11.99, 5.26, 13.59], [10.75, 7.52, 8.02], [3.07, 7.18, 14.49], [0.1, 12.07, 6.05], [2.6, 14.12, 12.38], [10.62, 1.05, 3.24], [13.19, 7.8, 10.95], [7.95, 8.8, 0.67], [12.31, 10.78, 8.77], [13.41, 2.51, 5.04], [11.14, 6.08, 1.04], [0.93, 5.43, 6.82], [7.47, 2.77, 3.59], [7.45, 8.58, 11.43], [0.74, 8.5, 7.89], [7.28, 1.85, 11.47], [7.44, 13.57, 3.81], [11.24, 4.31, 10.49], [4.64, 5.9, 11.5], [2.54, 10.87, 3.83], [3.03, 8.94, 5.07], [5.63, 12.38, 6.97], [9.13, 2.5, 0.64], [7.14, 9.15, 7.68], [2.86, 3.11, 9.1], [0.94, 0.94, 0.14], [8.18, 5.35, 13.01], [14.26, 7.71, 2.49], [4.61, 11.78, 3.26], [14.08, 5.8, 3.87], [5.68, 1.77, 13.22], [10.37, 0.43, 9.54], [0.3, 13.55, 9.72], [10.56, 12.29, 2.22]]}}, "density": {"method": "The volume that r²SCAN+rVV10 gave in our DFT code, after its own quench.", "known_error": "It wasn't checked against measurements of glasses with Sb or Te.", "g_per_cm3": 4.93}, "thermal_conductivity": {"method": "Calculated by the harmonic theory of Allen and Feldman, in r²SCAN+rVV10 without spin, by our plane-wave PAW DFT code. That relaxed the cell's atoms again at its volume, to 0.003 eV/Å, and found its force constants by perturbation theory, at 300 eV and Γ. They were interpolated to 4×4×4 wavevectors, with the long-ranged forces of the Born charges. A mode's diffusivity sums its couplings to the others by the heat flux, and we gave that sum's delta function a Gaussian's standard deviation of 0.34 meV, which is four spacings of the lower half of the modes. The modes have Bose–Einstein statistics, and the structure is frozen at every temperature. Anharmonicity, the long free paths of sound waves, any electrons' heat and a film's interfaces are left out.", "known_error": "It usually reads low, and it failed its check on changes. For about 35 chalcogenide glasses and films at room temperature, it gave a median of about 0.75 of the measured value, and 0.6 to 1.15 for eight in ten. Most bulk selenides read about 0.7, as did Ge₂Sb₂Te₅, the best-measured film, while one laboratory's films and two Te-rich glasses mostly read high. It followed the changes among bulk Ge–Ga–Se glasses, but among like tellurides it did worse than assuming none. Other temperatures are unchecked, and many such glasses soften or crystallise below 600 K. Those checks were on cells that learned potentials had cooled, and none has tested cells that DFT cooled.", "at_300_k_w_per_m_k": 0.149, "along_x_y_and_z_at_300_k_w_per_m_k": [0.155, 0.159, 0.134], "by_temperature_w_per_m_k": {"100 K": 0.133, "150 K": 0.142, "200 K": 0.146, "250 K": 0.148, "300 K": 0.149, "400 K": 0.151, "500 K": 0.151, "600 K": 0.151}}, "dielectric_response": {"method": "Perturbation theory in r²SCAN+rVV10 by our DFT code, on one shifted k-point, with the ions' part from the harmonic modes at Γ. One soft mode can dominate that part in a cell.", "known_error": "These weren't checked against measurements, and defect levels in a quenched cell's gap can inflate them. In 99 chalcogenide cells the electronic constant was a median 6% above that of a method in VASP, and the static one 9%. In this cell, the program warned that the k-points may be too few for this response.", "electronic_dielectric_constant": 9.11, "static_dielectric_constant": 25.2, "mean_born_charges_e": {"Sb": 2.93, "Se": -1.55}}, "run_times": ["r²SCAN+rVV10 relaxation, perturbation theory with a field and Allen–Feldman sums in our DFT code (98 atoms): 2,422 s on 16 vCPUs (Intel Xeon)."]}